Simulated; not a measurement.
{"formula": "CaZrV2O8", "space_group": "I-4m2", "property": "point defect", "of": {"defect": "N on O's site", "site": ["O", "8i", 0.1964, 0, 0.6649]}, "method": {"name": "HSE06 supercell at one k-point, with the atoms held where r²SCAN left them after a search in PBEsol, and corrected for its size", "program": "VASP 6.6.1, with our DFT code for the band gap and the permittivities, and pydefect 0.10.1 for the correction"}, "notes": ["VASP then ran HSE06 on six of the defect's structures and on the perfect cell, with the atoms held. Those are the states that were stable in r²SCAN or might become so, and the hybrid hasn't tested any other charge. The valence-band top is the perfect cell's highest level, moved by r²SCAN's step from its k-point to the true top, and the gap of 4.0 eV is HSE06's by our DFT code.", "In such a compound of V, HSE06's gap may be too wide as well as too narrow, and the levels' depths err with it.", "The remaining notes are on the crystal's structure and ground state.", "In our tests on thirteen oxides of pentavalent V, the gap in r²SCAN was from 13% narrower than the measured one to 30% wider, and more often wider."], "caution": "Some of these results are doubtful; see the notes after them.", "values": {"host_band_gap_eV": 3.98, "stable_charges": [3, 2, 0, -1], "further_charges_may_be_stable": true, "transition_levels": [{"charges": "+3/+2", "above_valence_band_eV": 1.53, "below_conduction_band_eV": 2.45}, {"charges": "+2/0", "above_valence_band_eV": 1.65, "below_conduction_band_eV": 2.33}, {"charges": "0/-1", "above_valence_band_eV": 1.92, "below_conduction_band_eV": 2.06}]}, "structure": {"cell": {"a": 7.011, "c": 6.143}, "sites": [["Ca", "2a", 0, 0, 0], ["Zr", "2c", 0, 0.5, 0.25], ["V", "2b", 0, 0, 0.5], ["V", "2d", 0, 0.5, 0.75], ["O", "8i", 0.1964, 0, 0.6649], ["O", "8i", 0.3219, 0, 0.0612]], "relaxed_in": "r²SCAN", "starting_structure": "a calculated one from the Materials Project"}, "ground_state": {"method": "r²SCAN", "program": "our DFT code", "energy_above_hull_meV_per_atom": 0, "magnetic_order": "none"}, "notes_on_the_results": {"notes": ["Charges from +3 to −1 were calculated, in a supercell of 72 atoms whose images lie 9.9 Å apart. There, at one mean-value k-point, away from Γ, VASP relaxed 19 defect structures with PBEsol, and then, with r²SCAN, the best at each charge that the defect held. A relaxation stops, often at its first step in the second functional, once it is predicted to gain under 4 meV more in the first or 8 meV in the second, and that gain is counted. One that runs out of steps may have up to 50 meV left. The size correction (after Kumagai and Oba) uses a static permittivity of 13 to 21 by axis. Of two sites it is on the one that is lowest at a charge of −1, by 0.25 eV in PBEsol. Its other charges were started only there, and on another site its levels may differ.", "As the Fermi level rises through the gap, the defect's charge goes from +3 to +2, then 0, then −1. (+3/+2) lies 1.53 eV above the valence-band top and 2.45 eV below the conduction-band bottom. (+2/0) lies 1.65 eV above the valence-band top and 2.33 eV below the conduction-band bottom. It takes more than one electron at once (negative U), and there the charge +1 lies 0.10 eV higher. (0/−1) lies 1.92 eV above the valence-band top and 2.06 eV below the conduction-band bottom.", "Counting from the valence-band top, the study from r²SCAN's energies, in the same gap, has (+3/+1) at 1.40 eV; (+1/0) at 1.50 eV; (0/−1) at 1.94 eV.", "At a charge of −1, it has 1 V at 1.68 Å and 1 Zr at 2.14 Å, where O had 1 V at 1.71 Å and 1 Zr at 2.19 Å. At a charge of 0, with one unpaired electron and 65% of the atoms' spin on one N, it has 1 V at 1.78 Å and 1 Zr at 2.25 Å, where O had 1 V at 1.71 Å and 1 Zr at 2.19 Å. At a charge of +2, with one unpaired electron and 81% of the atoms' spin on one N and one O, it has 1 O at 1.31 Å, 1 V at 1.89 Å and 1 Zr at 2.25 Å, where O had 1 V at 1.71 Å and 1 Zr at 2.19 Å, and 2 O atoms have moved 1.3 to 1.5 Å off their sites. At a charge of +3, it has 1 O at 1.25 Å and 1 Zr at 2.29 Å, where O had 1 V at 1.71 Å and 1 Zr at 2.19 Å (of which 1 V is now 1.96 Å away), and one O atom has moved 1.8 Å towards the defect's site.", "At a charge of +3, HSE06 leaves a force of 1.8 eV/Å, net of any in the perfect cell, on an atom, so that state might gain up to some tenths of an eV by relaxing.", "No charge more positive than +3 was calculated, though it may reach one, so a level may be missing. Only the nearest neighbours are listed, so longer bonds may be left out."], "on_the_method": {"known_error": "Only two deep acceptors' levels were checked, which were 0.06 and 0.13 eV deeper than measured."}}, "run_times": {"this_property": ["Our DFT code, r²SCAN single point (12 atoms, 4×4×4 k-mesh): 4 s on 4 vCPUs (AMD EPYC 9R45).", "Our DFT code, HSE06 single point with band energies (12 atoms, 4×4×4 k-mesh, bands at 1 k-point): 28 s on 16 vCPUs (AMD EPYC).", "Our DFT code, r²SCAN single point with band energies (12 atoms, 5×5×5 k-mesh, bands at 4 k-points): 8 s on 4 vCPUs (AMD EPYC).", "Our DFT code, r²SCAN DFPT Γ-point phonons, permittivity and Born charges with their ground state (12 atoms, 5×5×5 k-mesh, further k-points of its own for the field's response): 1.8 min on 4 vCPUs (Intel Xeon Platinum 8488C).", "pydefect, finite-size charge corrections, 30 runs: 2 to 3 s each on 4 vCPUs, summing to 68 s.", "Its runs, timed or not, include those on the perfect crystal, and the semilocal search for the defect's structures."]}}